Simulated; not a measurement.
{"formula": "KLiTe", "space_group": "P4/nmm", "property": "lattice thermal conductivity", "of": {"temperature_K": 300}, "method": {"name": "the phonons' Boltzmann equation with three-phonon, four-phonon and isotope scattering, and wave-like tunnelling between branches, on forces from r²SCAN+rVV10", "program": "The DFT code, phono3py 4.13 and FourPhonon 1.3, with our own scripts for the force constants", "known_error": "In our test of r²SCAN near 300 K on 44 crystals that are bonded in three dimensions, it lay typically 13% above single crystals' measured values and 50% above polycrystals', and one in ten was off by a factor of 2."}, "notes": ["The conductivity is a mean over directions, for the perfect lattice as it is at 0 K, whether or not that survives to this temperature.", "The force constants were fitted to the forces in 108 randomly displaced supercells, with Born charges found by perturbation theory with r²SCAN.", "The strongest bonds set the cubic forces' share, which says little of a loosely held atom.", "The carriers' medians are weighted by the heat that each mode carries, and that of the free path needn't be the product of the other two. These medians follow whichever modes still carry the heat, so more scattering can raise them.", "Branches are counted from the lowest at each wavevector.", "The phonons' mesh has 2,025 wavevectors, and a listed mode's share of the heat is that of all its equivalent wavevectors together. The modes nearest Γ also stand for the longer waves that the mesh misses, so their shares, and those of the lowest frequencies, depend on the mesh. The four-phonon rates are sampled at random, so the lifetime and share of a mode that is scattered mostly that way can be far off.", "Tunnelling between branches is in the conductivity, and is left out of the shares of the heat and of the medians.", "The grains' walls are taken to scatter every phonon. The values by axis within one grain have the bulk crystal's tunnelling.", "Wavevectors q are in the reciprocal axes of the conventional cell.", "The values leave out spin–orbit coupling.", "The remaining notes are on the crystal's structure and ground state.", "The gap in r²SCAN+rVV10 is typically 20 to 30% too narrow, by our tests.", "With spin–orbit coupling a gap in r²SCAN+rVV10 is usually too narrow, so it needn't be nearer the real one than the gap without."], "caution": "Some of these results are doubtful; see the notes after them.", "values": {"conductivity_W_per_m_K": 2.8, "conductivity_by_axis_W_per_m_K": {"a": 3.4, "b": 3.4, "c": 1.7}, "isotopically_pure_conductivity_W_per_m_K": 2.9, "conductivity_in_100_nm_grains_W_per_m_K": 2.1, "conductivity_by_axis_within_one_100_nm_grain_W_per_m_K": {"a": 2.6, "b": 2.6, "c": 1.3}, "frequency_below_which_heat_is_carried_in_100_nm_grains_cm-1": {"50%": 55, "90%": 94}, "percent_of_heat_by_the_lowest_three_branches_in_100_nm_grains": 72, "lattice_thermal_diffusivity_mm2_per_s": 2.1, "isochoric_heat_capacity_MJ_per_m3_K": 1.32, "heat_carriers": {"median_free_path_nm": 20, "median_speed_km_per_s": 1.7, "median_lifetime_ps": 12, "percent_of_heat_capacity_that_carries_half_the_heat": 3.7}, "frequency_below_which_heat_is_carried_cm-1": {"50%": 49, "90%": 89}, "percent_of_heat_by_frequency_cm-1": {"0 to 20": 15, "20 to 40": 23, "40 to 60": 26, "60 to 80": 18, "80 to 100": 11, "100 to 120": 4, "over 120": 3}, "percent_of_heat_by_branch": {"1": 28, "2": 24, "3": 25, "4": 5, "5": 7, "6": 3, "7 to 18": 8}, "modes_that_carry_the_most_heat": [{"branch": 3, "at": "q = (1/15, 0, 0)", "equivalent_wavevectors": 4, "frequency_cm-1": 17, "speed_km_per_s": 3.6, "lifetime_ps": 78, "percent_of_heat": 3.1}, {"branch": 3, "at": "q = (1/15, 0, 1/9)", "equivalent_wavevectors": 8, "frequency_cm-1": 22, "speed_km_per_s": 3.3, "lifetime_ps": 42, "percent_of_heat": 2.5}, {"branch": 1, "at": "q = (1/15, 0, 0)", "equivalent_wavevectors": 4, "frequency_cm-1": 8, "speed_km_per_s": 1.9, "lifetime_ps": 200, "percent_of_heat": 2.1}, {"branch": 3, "at": "q = (2/15, 1/15, 1/9)", "equivalent_wavevectors": 16, "frequency_cm-1": 40, "speed_km_per_s": 3.2, "lifetime_ps": 14, "percent_of_heat": 1.2}, {"branch": 1, "at": "q = (0, 0, 1/9)", "equivalent_wavevectors": 2, "frequency_cm-1": 9, "speed_km_per_s": 1.7, "lifetime_ps": 230, "percent_of_heat": 1.1}, {"branch": 2, "at": "q = (0, 0, 1/9)", "equivalent_wavevectors": 2, "frequency_cm-1": 9, "speed_km_per_s": 1.7, "lifetime_ps": 230, "percent_of_heat": 1.1}, {"branch": 2, "at": "q = (1/15, 1/15, 1/9)", "equivalent_wavevectors": 8, "frequency_cm-1": 18, "speed_km_per_s": 2.2, "lifetime_ps": 49, "percent_of_heat": 1.1}, {"branch": 1, "at": "q = (1/15, 0, 1/9)", "equivalent_wavevectors": 8, "frequency_cm-1": 13, "speed_km_per_s": 1.9, "lifetime_ps": 52, "percent_of_heat": 1.0}], "heat_capacity_weighted_anharmonic_linewidth_percent_of_frequency": 1.9, "cubic_forces_at_classical_thermal_displacements_percent_of_harmonic": 24, "four_phonon_percent_of_heat_carrying_phonons_scattering": 17, "tunnelling_percent_of_conductivity": 2}, "structure": {"origin_choice": 2, "cell": {"a": 4.806, "c": 7.647}, "sites": [["K", "2c", 0.25, 0.25, 0.3355], ["Li", "2a", 0.75, 0.25, 0], ["Te", "2c", 0.25, 0.25, 0.7999]], "relaxed_in": "r²SCAN+rVV10", "starting_structure": "a measured one from the Crystallography Open Database"}, "ground_state": {"method": "r²SCAN+rVV10", "program": "dft", "energy_above_hull_meV_per_atom": 0, "magnetic_order": "none"}, "notes_on_the_results": {"notes": ["The conductivity would be 33% higher without four-phonon scattering, and 2% lower in the relaxation-time approximation.", "Our own correction for the longest sound waves, which phono3py's mesh samples poorly, gives 7% of the conductivity.", "By the fitted force constants, the lowest optical mode at Γ is 70 cm⁻¹, moving the atoms mostly perpendicular to c, with 80% of its kinetic energy on Te and 20% on K; and the lowest mode of the waves that double the cell, at Z, is 27 cm⁻¹, moving the atoms mostly perpendicular to c, with 80% of its kinetic energy on Te and 16% on K. Under 40 cm⁻¹ the fit can be off by tens of cm⁻¹, and can hide a weak instability.", "A separate calculation of its harmonic spectrum, by frozen waves, found no imaginary mode at its own wavevectors.", "The remaining notes are on the crystal's structure and ground state.", "Learned potentials relaxed some other structures of this formula and put them higher, and DFT didn't calculate them, so one may still be lower."]}, "run_times": {"this_property": ["Drawing of randomly displaced supercells: 1 s on 4 vCPUs (AMD EPYC).", "r²SCAN+rVV10 single point, 70 runs: from 8 s (30 atoms, 2×2×2 k-mesh) to 17 s (30 atoms, 3×3×3 k-mesh) on 16 vCPUs (AMD EPYC), summing to 12 min.", "r²SCAN+rVV10 single point, 42 runs: from 9 s (18 atoms, 12 k-points) to 22 s (30 atoms, 6 k-points) on 4 vCPUs, summing to 11 min.", "r²SCAN DFPT permittivity and Born charges with their ground state (6 atoms, 75 k-points, further k-points of its own for the field's response): 20 s on 4 vCPUs (Intel Xeon).", "phono3py and FourPhonon, phonon Boltzmann transport with three-phonon scattering and randomly sampled four-phonon processes, after a fit of force constants to given forces (6 atoms, 2,025 three-phonon q-points): 4.0 min on 16 vCPUs (Intel Xeon).", "Together these used 4.9 vCPU-hours."]}}